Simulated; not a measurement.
{"formula": "DyMg2Cu9", "space_group": "P6_3/mmc", "property": "optical response and colour of a metal", "method": {"name": "r²SCAN", "program": "our DFT code", "known_error": "In our tests on 21 metals, its reflectance near 633 nm missed the measured one by 4 percentage points in the median, but by 19 to 28 in copper, TiN and AuAl₂, and in an earlier test by 38 in VN."}, "notes": ["The spectrum is that of independent particles, without local fields or spin–orbit coupling. The free electrons' damping isn't calculated, but taken as 0.1 eV. The transitions between bands are smeared by 0.1 eV, and their lifetimes, which would smooth peaks and dips, are left out.", "A reflectance is a flat surface's at normal incidence, and the colour is that of its mirror reflection in daylight. They and ε are means over polarisations. The film is free-standing and has that mean ε, and the sunlight is AM1.5G. The sphere is far smaller than the wavelength, and a value for a range is a mean over photon energy.", "r²SCAN puts the filled d bands of Cu too high, so any transitions from them begin too low, in a true metal by some tenths of an eV. The 4f electrons of Dy are held in the core, so every transition from or to them is missing.", "The lowest plasmon is taken as the first energy at which ε₁ rises through zero with an ε₂ under 2, or under 5 if that zero is sharp. The strongest peak of energy loss can lie far higher. Over 8 eV ε₁ often grazes zero, so the plasmon can be many eV wide, and another zero could have counted. Its energy hasn't been tested against measurement.", "The remaining notes are on the crystal's structure and ground state.", "Dy is calculated as trivalent, with its 4f electrons held in the core, so their moment and levels are left out. Its PAW file is pslibrary's, regenerated with an added f projector that was set by agreement with VASP."], "values": {"unscreened_plasma_energy_of_free_electrons_eV": 4.54, "least_unscreened_plasma_energy_over_polarisations_eV": 3.59, "polarisation_of_plasmon_and_onset": "along c", "lowest_plasmon_eV": 10.09, "interband_onset_eV": null, "reflectance_percent": {"450 nm": 60, "550 nm": 66, "633 nm": 77, "650 nm": 79}, "permittivity_at_633_nm": {"ε1": -14, "ε2": 8.4}, "interband_ε2": {"0.5 eV": 164, "0.75 eV": 79, "1 eV": 41, "1.25 eV": 23, "1.5 eV": 12, "2 eV": 8.1, "3 eV": 8.1, "5 eV": 5.8}, "plasmonic_quality_−ε1/ε2_at_633_nm": 1.6, "colour_CIELAB": {"L*": 86, "a*": 5, "b*": 7, "C*": 8}, "sunlight_absorbed_by_an_opaque_piece_percent": 22, "daylight_through_a_10_nm_film_percent": 38, "width_of_hyperbolic_range_eV": 0.0, "absorption_of_a_small_sphere_in_water_um2_per_um3": {"400 to 700 nm": 23, "700 to 1350 nm": 2.0}, "mean_interband_ε2_from_800_to_2500_nm": 53}, "structure": {"cell": {"a": 4.955, "c": 16.019}, "sites": [["Dy", "2c", "1/3", "2/3", 0.25], ["Mg", "4f", "1/3", "2/3", 0.0325], ["Cu", "2a", 0, 0, 0], ["Cu", "2b", 0, 0, 0.25], ["Cu", "2d", "1/3", "2/3", 0.75], ["Cu", "12k", 0.1678, 0.3356, 0.6235]], "relaxed_in": "r²SCAN", "starting_structure": "a calculated one from the Materials Project"}, "ground_state": {"method": "r²SCAN", "program": "our DFT code", "energy_above_hull_meV_per_atom": 0, "magnetic_order_without_4f_moments": "none"}, "notes_on_the_results": {"notes": ["The free electrons' plasma energy is 4.54 eV (3.6 across c and 6.0 along c). The plasmon is given for light polarised along c, where the crystal conducts best. With the transitions between bands, the lowest plasmon lies at 10.09 eV, where that polarisation's ε₁ rises through zero and ε₂, with the free electrons' part, is 1.6.", "For light polarised along c, the ε₂ of the transitions between bands is already over 1 at 0.3 eV, the lowest energy that is looked at, so no onset is given. A clear window, in which it stays under 1 just above the plasmon, is looked for only where the plasmon lies under 5 eV.", "At 633 nm, depending on the polarisation, it reflects 74% across c and 82% along c, a contrast of 8 points.", "The absorption of a small sphere of it in water has no strong, clear peak between 0.5 and 5 eV, but rises to 89 μm² per μm³ by 5 eV. The sphere's plasmon needs ε₁ near −3.5 and a small ε₂."]}, "run_times": {"this_property": ["Our DFT code, r²SCAN single point with independent-particle optics (24 atoms, 243 k-points, 319 bands, k·p interpolation between the k-points): 88 s on 16 vCPUs (AMD EPYC)."]}}